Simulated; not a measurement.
{"formula": "CrS", "space_group": "Pbcm", "property": "relaxed structure and ground state", "method": {"name": "PBE", "program": "dft", "in_general": "The crystal is relaxed with density functional theory in a plane-wave PAW code, using PBE, a GGA functional, with spin. DFT starts from a learned potential's guess (PET-MAD or PET-OMat) where that lies near the starting structure, and from the starting structure too where the guess goes far. A few collinear magnetic orders are tried wherever a moment survives, and the relaxation keeps the starting symmetry unless such an order lowers it. All this is at 0 K, for perfectly ordered crystals, without zero-point energy, spin–orbit coupling, a Hubbard U or long-range dispersion forces.", "caveats": ["The ground state's runs didn't search the filling of the open d or f shell, so a state of lower energy, perhaps with a gap, may have been missed."]}, "notes": ["The crystal began in space group C2/c with 4 atoms in the primitive cell, and lost some of that symmetry."], "caution": "Some of these results are doubtful; see the notes after them.", "values": {"volume_Å3_per_atom": 15.22, "density_g_per_cm3": 4.59, "formation_energy_eV_per_atom": -0.517, "band_gap_eV": 0.0, "magnetic_order": "antiferromagnetic", "net_spin_moment_μB_per_formula_unit": 0.0, "largest_atomic_spin_moment_μB": 2.95}, "structure": {"cell": {"a": 3.451, "b": 5.977, "c": 5.901}, "sites": [["Cr", "4c", 0.2204, 0.25, 0], ["S", "4d", 0.2621, 0.5814, 0.25]], "relaxed_in": "PBE", "starting_structure": "a measured one from the Crystallography Open Database", "before_relaxation": {"space_group": "C2/c", "cell": {"a": 3.826, "b": 5.913, "c": 6.089, "beta": 101.6}, "sites": [["Cr", "4a", 0, 0, 0], ["S", "4e", 0, 0.32, 0.25]]}}, "measured": ["The calculation began from the structure of COD 9007443 (Jellinek, Acta Crystallographica, 1957, doi:10.1107/S0365110X57002200)."], "notes_on_the_results": {"notes": ["Relaxed CrS: space group Pbcm, 8 atoms in the primitive cell, 15.22 Å³ per atom, 4.59 g/cm³", "Neighbours: Cr has 6 S (2 at 2.44, 2 at 2.47 and 2 at 2.53 Å) and 2 Cr at 2.95 Å [CrS₆ octahedron, angles 86 to 94°]. S has 6 Cr (2 at 2.44, 2 at 2.47 and 2 at 2.53 Å).", "DFT ends in this structure both from the starting structure and from a learned potential's guess.", "Formation energy: −0.517 eV per atom, from antiferromagnetic bcc Cr (space group Im-3m) and orthorhombic S₈ (space group Fddd).", "Magnetism: antiferromagnetic, with no net moment. Spins are opposed in all of the Cr–Cr pairs at 2.95 Å and in all at 3.35 Å. The spins form (102) layers 1.0 to 1.3 Å apart, two up and two down. The moments within atomic spheres, whose radii are about 0.4 of each atom's shortest bond and so grow with it, are Cr ±2.95 μB.", "This is the lowest state found from 17 collinear starts. On the structure relaxed from parallel spins, rougher runs with fewer k-points give the states these energies in meV per Cr, by the share of Cr–Cr pairs that are opposed: this order (all at 2.87 Å, 2/3 at 3.47 Å, 1/3 at 4.51 Å and 1/3 at 6.01 Å), −91; all at 2.87 Å, 2/3 at 3.47 Å, 1/3 at 4.51 Å and 2/3 at 6.01 Å, −86; all at 2.87 Å, 1/3 at 3.47 Å, 2/3 at 4.51 Å and 2/3 at 6.01 Å, −66; half at 2.87 Å, none at 3.47 Å, half at 4.51 Å and none at 6.01 Å, −60; parallel, 0. With each relaxed and with the full k-points, this state lies 110 meV per Cr below parallel spins. The list leaves out further states, from −60 up.", "By our own fit to the orders' energies, the couplings compete. So a non-collinear order, which this search leaves out, may be lower on the undistorted crystal, although this order's distortion can make up for that.", "Band gap (PBE): none, so it is a metal. The density of states at the Fermi level, averaged over about 0.1 eV, is 0.63 per eV per atom."], "on_the_method": {"caveats": ["By our own fit to the orders' energies, the couplings compete. So a non-collinear order, which this search leaves out, may be lower on the undistorted crystal, although this order's distortion can make up for that."]}}, "run_times": {"this_calculation": ["PBE single point, 20 runs: from 5 s (4 atoms, 135 k-points, spin-polarised) to 19 s (16 atoms, 192 k-points, spin-polarised, light settings) on 4 vCPUs (AMD EPYC), summing to 3.1 min.", "PBE single point, 7 runs (spin-polarised): from 6 s (8 atoms, 270 k-points, light settings) to 50 s (16 atoms, 960 k-points) on 16 vCPUs, summing to 2.0 min.", "PBE relaxation, 13 runs (spin-polarised): from 8 s (8 atoms, 320 k-points, 6 steps) to 66 s (8 atoms, 1,920 k-points, 6 steps) on 16 vCPUs, summing to 6.1 min.", "PBE relaxation, 2 runs (4 atoms, 256 k-points, spin-polarised): 7 s (2 steps) and 15 s (8 steps) on 4 vCPUs (AMD EPYC).", "PBE single point with band energies (16 atoms, 960 k-points, bands at 180 k-points, spin-polarised): 39 s on 16 vCPUs (Intel Xeon).", "Together these used 2.6 vCPU-hours."]}}